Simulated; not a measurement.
{"formula": "KNaMn2Cl6", "space_group": "C2/c", "property": "refractive index and optical absorption", "method": {"name": "r²SCAN+U+rVV10 by independent particles, moved to HSE06's gap, without excitons, local fields, phonons or spin–orbit coupling", "program": "dft", "known_error": "We have no test on magnets, and in our tests on 54 other crystals with direct gaps over 1.2 eV, it missed the refractive index measured below the gap by 3% on average."}, "notes": ["In a magnet one shift for all transitions is crude, and those within an ion's own shell, which colour many such crystals, are missing.", "The onsets share the error of HSE06's gap. We have no test on such salts of divalent manganese, and in our tests on ten ionic halides without moments, to which it gave 4 to 6 eV, HSE06 was 1.1 to 2.6 eV narrower than the measured band gap.", "The remaining notes are on the crystal's structure and ground state.", "In our tests on five chlorides and bromides, the gap in r²SCAN with a U was up to 1.5 eV too narrow.", "r²SCAN+U+rVV10 can choose the wrong magnetic order, or give one to a crystal that really has none."], "values": {"refractive_index_at_long_wavelengths": 1.62, "electronic_permittivity": 2.63, "refractive_index_at_589_nm": 1.64, "refractive_index_at_589_nm_by_polarisation": {"at 23° from a": 1.63, "along b": 1.64, "at 31° from c": 1.65}, "birefringence_at_long_wavelengths": 0.016, "birefringence_at_589_nm": 0.018, "abbe_number": 41, "onset_of_direct_absorption_at_1_per_μm_eV": 5.64, "onset_above_band_gap_eV": 0.09, "onset_of_direct_absorption_at_10_per_μm_eV": 6.1, "direct_absorption_at_589_nm_per_μm": 0, "efficiency_of_an_ideal_solar_cell_0.5_μm_thick_by_direct_absorption_percent": 0.0}, "structure": {"cell": {"a": 12.883, "b": 12.67, "c": 6.942, "beta": 98.13}, "sites": [["K", "4e", 0, 0.0929, 0.25], ["Na", "4e", 0, 0.7251, 0.25], ["Mn", "8f", 0.1908, 0.4129, 0.2898], ["Cl", "8f", 0.1197, 0.2722, 0.1031], ["Cl", "8f", 0.1255, 0.1023, 0.6562], ["Cl", "8f", 0.1358, 0.4269, 0.6103]], "relaxed_in": "r²SCAN+U+rVV10 (U = 1.7 eV on Mn)", "starting_structure": "a calculated one from the Alexandria database"}, "ground_state": {"method": "r²SCAN+U+rVV10", "program": "dft", "energy_above_hull_meV_per_atom": 87, "magnetic_order": "antiferromagnetic"}, "notes_on_the_results": {"notes": ["Every transition is moved up by 0.85 eV, which makes the least direct gap 5.56 eV, as in HSE06. That is also its band gap.", "The transition across r²SCAN+U+rVV10's least direct gap, at Γ, is weak: its Kane energy 2|p|²/m is 0.86 eV, as a mean over polarisations. The first transition at that point whose mean Kane energy is 1 eV or more lies 0.28 eV higher.", "Some polarisation reaches 1 per μm at 5.58 eV, and at 5.81 eV all of them do, a spread of 0.23 eV. The first polarisation lies at 20° from a and the last at 28° from c, 90° apart.", "Up to 13 eV, the mean ε₂, smoothed by 0.1 eV, has peaks of 2.1 at 7.0 eV and 3.4 at 10.5 eV."]}, "run_times": {"this_property": ["HSE06 single point with band energies (20 atoms, 12 k-points, bands at 3 k-points, spin-polarised): 56 s on 16 vCPUs (Intel Xeon).", "r²SCAN+U+rVV10 single point with independent-particle optics (20 atoms, 75 k-points, 210 bands, k·p interpolation between the k-points, spin-polarised): 2.9 min on 16 vCPUs (Intel Xeon).", "r²SCAN+U+rVV10 single point with independent-particle optics (20 atoms, 75 k-points, 1 k-point for the optics, 76 empty bands, spin-polarised): 1.9 min on 16 vCPUs (Intel Xeon).", "Together these used 92 vCPU-minutes."]}}